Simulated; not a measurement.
{"series": "decomposition of an adsorbed fragment, as the site changes (reaction: GeH₃* → GeH₂* + H*; crystal: Ge; face: (001)-2×1; cover of the other sites: none; other atom's group: H)", "what_changes": "the site", "about": "These values are gathered from the members' own records, and the series may have further members that aren't given here. A pair of members is compared in the methods that have both. The methods disagree on it if two put it in opposite orders, each by more than any stated margin, and it's otherwise too close to tell if one is within that margin. Signs are counted likewise. A percentage is null where the mean size is within the margin. Agreement between methods doesn't show that they're right.", "quantities": [{"quantity": "the reaction energy, in eV", "methods_and_checks": ["Plane-wave PAW DFT on slabs in the DFT code, with no zero-point terms. A learned potential proposed the structures, r²SCAN+rVV10 converged them, and any other method is a single point on those. This sort of step missed our check against measurements. Against a barrier that we estimated from the measured lifetime of SiH₃ on Si(001) and an assumed prefactor, with zero-point terms added and the lowest of our mechanisms, r²SCAN+rVV10 was 0.34 eV too low (36% of its size). On the same structures the error was 0.34 eV (37%) in HSE06-D3(BJ), 0.53 eV (56%) in rev-vdW-DF2, 0.40 eV (43%) in RPBE. RPBE has no dispersion term, so can put a state that dispersion binds, as it does a large adsorbed molecule, far too high. The methods' agreement is therefore also counted without it."], "members": [{"member": "at neighbouring atoms of two dimers in one row (Ge–GeH₃ and Ge–H)", "note": "Its own record lists a doubt.", "r²SCAN+rVV10": -0.38, "HSE06-D3(BJ)": -0.32, "rev-vdW-DF2": -0.22, "RPBE": -0.12}, {"member": "at the two atoms of one dimer (Ge–GeH₃ and Ge–H)", "r²SCAN+rVV10": -0.41, "HSE06-D3(BJ)": -0.35, "rev-vdW-DF2": -0.25, "RPBE": -0.15}], "agreement": {"margin": 0.03, "all methods but RPBE": {"on_each_member's_sign": {"agree": 2, "disagree": 0}, "on_each_pair's_order": {"agree": 0, "disagree": 0, "too_close_to_tell": 1}}, "all methods": {"on_each_member's_sign": {"agree": 2, "disagree": 0}, "on_each_pair's_order": {"agree": 0, "disagree": 0, "too_close_to_tell": 1}}, "HSE06-D3(BJ) against r²SCAN+rVV10": {"on_each_member's_sign": {"agree": 2, "disagree": 0}, "on_each_pair's_order": {"agree": 0, "disagree": 0, "too_close_to_tell": 1}, "mean_difference": 0.06, "mean_absolute_difference_as_percent_of_the_mean_size": 15.2, "mean_absolute_difference_in_changes_between_members_as_percent_of_their_mean_size": null}, "rev-vdW-DF2 against r²SCAN+rVV10": {"on_each_member's_sign": {"agree": 2, "disagree": 0}, "on_each_pair's_order": {"agree": 0, "disagree": 0, "too_close_to_tell": 1}, "mean_difference": 0.16, "mean_absolute_difference_as_percent_of_the_mean_size": 40.5, "mean_absolute_difference_in_changes_between_members_as_percent_of_their_mean_size": null}, "RPBE against r²SCAN+rVV10": {"on_each_member's_sign": {"agree": 2, "disagree": 0}, "on_each_pair's_order": {"agree": 0, "disagree": 0, "too_close_to_tell": 1}, "mean_difference": 0.26, "mean_absolute_difference_as_percent_of_the_mean_size": 65.8, "mean_absolute_difference_in_changes_between_members_as_percent_of_their_mean_size": null}}}]}